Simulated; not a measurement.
{"formula": "Y2AgAuO4", "space_group": "P-6m2", "property": "elastic stiffness", "method": {"name": "r²SCAN, from the stresses under strains of about 1% with the atoms relaxed, at 0 K", "program": "dft", "known_error": "In our tests of r²SCAN on semiconductors and insulators without moments, the bulk modulus was typically 6% from the measured one (167 crystals), and the shear modulus 4%, mostly too high (57)."}, "notes": ["The constants are the independent ones, in Voigt's notation, with x along a and y in the plane of a and b.", "The first three moduli are a polycrystal's, as Hill's means of Reuss's and Voigt's bounds, and they give the sound speeds and the Debye temperature. The hydrostatic bulk modulus is a single crystal's, in the limit of zero pressure. The minimum conductivity is Cahill's estimate of what vibrations alone would carry in the same solid fully disordered, at high temperature, and isn't the crystal's.", "An elastically stable crystal can still have unstable vibrations.", "The values leave out spin–orbit coupling.", "The remaining notes are on the crystal's structure and ground state.", "r²SCAN puts Cu's and Ag's filled d levels too high, so such a compound's gap is typically 0.8 to 1.5 eV too narrow, and can close.", "With spin–orbit coupling a gap in r²SCAN is usually too narrow, so it needn't be nearer the real one than the gap without."], "caution": "Some of these results are doubtful; see the notes after them.", "structure": {"cell": {"a": 3.529, "c": 12.233}, "sites": [["Ag", "1a", 0, 0, 0], ["Y", "2h", "1/3", "2/3", 0.2528], ["Au", "1f", "2/3", "1/3", 0.5], ["O", "2g", 0, 0, 0.1682], ["O", "2i", "2/3", "1/3", 0.3348]], "relaxed_in": "r²SCAN", "starting_structure": "a calculated one from the Open Quantum Materials Database"}, "values": {"bulk_modulus_GPa": 120, "shear_modulus_GPa": 29.4, "young_modulus_GPa": 81.4, "poisson_ratio": 0.39, "elastically_stable": true, "elastic_constants_GPa": {"C11": 179, "C12": 65.0, "C13": 87.5, "C33": 275, "C44": 8.6}, "density_g_per_cm3": 6.88, "hydrostatic_bulk_modulus_GPa": 117, "bulk_modulus_bounds_GPa": [117, 124], "shear_modulus_bounds_GPa": [17.7, 41.0], "universal_anisotropy_index": 6.7, "bulk_over_shear_modulus": 4.09, "young_moduli_along_x_y_z_GPa": [142, 142, 213], "linear_compressibilities_along_x_y_z_per_TPa": [3.62, 3.62, 1.33], "longitudinal_sound_speed_km_per_s": 4.81, "transverse_sound_speed_km_per_s": 2.07, "mean_sound_speed_km_per_s": 2.33, "debye_temperature_K": 273, "minimum_lattice_thermal_conductivity_W_per_m_K": 0.77}, "ground_state": {"method": "r²SCAN", "program": "dft", "energy_above_hull_meV_per_atom": 51, "magnetic_order": "none"}, "notes_on_the_results": {"notes": ["The crystal is so anisotropic that its polycrystal's shear modulus, and what follows from that, is only a rough guide."]}, "run_times": {"this_property": ["r²SCAN relaxation in a fixed cell for the elastic constants, 3 runs (8 atoms, 192 k-points): from 9 s (1 step) to 14 s (3 steps) on 4 vCPUs (AMD EPYC), summing to 37 s.", "r²SCAN relaxation in a fixed cell for the elastic constants, 2 runs (8 atoms, 192 k-points, 4 steps): 10 to 14 s each on 16 vCPUs (AMD EPYC).", "Together these used 8.9 vCPU-minutes."]}}